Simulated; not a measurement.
{"material": "SnSSe (S–Sn–Se from the bottom) on ZrSe₂, antiparallel", "series": ["One layer on ZrSe₂, antiparallel, on a common lattice: the upper layer changes", "SnSSe (S–Sn–Se from the bottom) on one layer, antiparallel, on a common lattice: the lower layer changes"], "method": "Plane-wave PAW DFT in VASP, with static nuclei and a dipole correction, for a free-standing stack. It's relaxed in r²SCAN+rVV10 at 380 eV and 12×12 k-points, and again in each of rev-vdW-DF2, optB86b-vdW and LDA, on that method's own lattice. The layers are strained to one lattice, at which their tensions cancel, so there is no moiré. HSE06-D3(BJ) gives single points on the r²SCAN+rVV10 structures, at 350 eV and 9×9 k-points. Levels are generalised Kohn–Sham ones, on the mesh and the lines of symmetry, or for HSE06 on its mesh and at the main method's edges and valleys. Spin–orbit coupling is left out unless it's named, and starts with spin were tried in r²SCAN+rVV10. Each layer's type of structure is assumed, and it may never have been made in that form. The whole upper layer is shifted along the cell's long diagonal, and at each shift only its mean place in the plane is held. Each stacking keeps its symmetry, which in the hollows is threefold. Barriers and stresses are read from a Fourier series through those energies and slopes. Real bilayers switch by moving their walls, so the barrier gives no coercive field. Where a gap is closed, or so small that the smearing lets charge cross it, those k-points are too few. So unless a doubt says otherwise, the levels there, and any step and moved electrons, are from single points with 30×30 k-points and a smearing of 0.01 eV. Two hollows whose steps are subtracted share those settings. A stacking's energy is also from those points if both it and the first hollow have one. The structures, modes, binding energies, sliding curves and barriers keep the usual settings. The FFT grids are set by hand, so that compared runs share them, and VASP warns wherever one is under its accurate size.", "definitions": "In the eclipsed stacking the facing anions lie over each other, and the hollow ones are a third and two thirds of the cell's long diagonal from it. A stacking's letters are its planes' sites from the bottom, with capitals for the anions and a space between layers. Two layers are parallel if the sites run the same way from the first plane of each to its second. The binding energy is against the layers alone on the same lattice, per area of one interface, and a spacing is between the facing planes of atoms. The potential's step is the electrostatic potential in the vacuum above less that below, and so is positive where the dipole points up. An electron's vacuum level is that much higher below than above. The polarisation is the dipole per area, which is ε₀ times the step. The moved electrons are those that cross the middle of a gap as the layers are put together.", "known_errors": ["Against measurements, r²SCAN+rVV10's mean absolute error, as a share of their mean, is 16% for the steps of BN's and four dichalcogenides' parallel stacks of 2 to 6 layers (chiefly Wang et al., arXiv:2108.07659, and Cao et al., arXiv:2407.20303; 14 values, mostly too low; 18% in changes between like cases, with 13 of 16 the right way; mark met); 2.8% for a BN bilayer's steps up to 1.7 GPa (arXiv:2609.30491; 5 values, mostly too high; 13% in changes between like cases, with 10 of 10 the right way; mark met); 6% for the splittings at K between the layers of WSe₂ (2 values; 36% in changes between like cases, with 1 of 1 the right way; mark met); 7% for bilayers' shear modes (10 values, mostly too low; 29% in changes between like cases, with 4 of 4 the right way; mark met); 6% for their breathing modes (7 values, mostly too low; 48% in changes between like cases, with 5 of 5 the right way; mark met); 51% for a shear wall's width in WS₂ (Weston et al., arXiv:1911.12664, who don't define it; 1 value, too high; mark missed); 0.3% for hexagonal layers' lattice constants, against their bulk crystals' (11 values, mostly too high; 2.2% in changes between like cases, with 53 of 53 the right way; mark met); 1.6% for the distances between layers' middles, against their bulk crystals' (13 values, mostly too high; 3.4% in changes between like cases, with 67 of 67 the right way; mark met). The marks are our own, and were set beforehand.", "Barriers and binding energies weren't checked against measurements. In an early sample of these bilayers, the bridge's energy differs from the RPA's by 6% (40 cases, and 30% at worst) in r²SCAN+rVV10, and by 77% (40 cases, mostly above, and 124% at worst) in HSE06-D3(BJ). Neither the RPA nor HSE06-D3(BJ) has its own spacings, on which that energy depends steeply.", "The LDA has no long-range dispersion. Its binding energies in an early sample of bilayers differ from r²SCAN+rVV10's by 34% (144 cases, mostly below, and 50% at worst).", "In an early sample, Quantum ESPRESSO differs from VASP by 7% (47 cases, mostly below, and at worst −9.9 against +1.9 mV) in the step, and 11% (56 cases, mostly below, and 18% at worst) in the bridge's energy. Each such percentage is the sum of the differences' sizes over the sum of the values'. A later case can differ by more than the sample's worst.", "A Janus layer's own step differs between the codes through Quantum ESPRESSO's potentials, which were made for PBE. In one MoSSe layer its step is 11% under VASP's with PseudoDojo's and 5% over with SG15's, while harder potentials move VASP's by under 2%.", "Band edges and gaps weren't checked against measurements. These methods' gaps, HSE06's included, are usually under a free layer's quasiparticle gap."], "doubts": ["Some of these results are doubtful; see the notes after them."], "layers_from_the_bottom": [{"layer": "ZrSe₂", "structure": "octahedral (T)", "r²SCAN+rVV10": {"own_lattice_constant_A": 3.791, "strain_percent": -0.76, "size_of_its_own_step_V": 0.0}}, {"layer": "SnSSe (S–Sn–Se from the bottom)", "structure": "octahedral (T)", "r²SCAN+rVV10": {"own_lattice_constant_A": 3.736, "strain_percent": 0.7, "size_of_its_own_step_V": 0.301}}], "symmetry": "The two hollow stackings aren't related by symmetry, so they can differ in energy, and their dipoles needn't be opposite.", "lattice_constant_A": {"r²SCAN+rVV10": 3.763, "rev-vdW-DF2": 3.763, "optB86b-vdW": 3.757, "LDA": 3.702}, "binding_energy_in_the_lower_hollow_meV_per_A2": {"r²SCAN+rVV10": 16.48, "LDA": 12.72}, "stackings": {"first hollow": {"sites": "AbC AcB", "spacing_A": {"r²SCAN+rVV10": 3.054, "rev-vdW-DF2": 2.942, "optB86b-vdW": 2.951, "LDA": 2.781}, "potential's_step_mV": {"r²SCAN+rVV10": 320.3, "rev-vdW-DF2": 329.0, "optB86b-vdW": 337.9, "LDA": 329.8, "HSE06-D3(BJ)": 325.3}, "upward_force_left_on_the_upper_layer_eV_per_A_per_cell": {"HSE06-D3(BJ)": -0.11}, "electrons_moved_up_1e12_per_cm2": {"r²SCAN+rVV10": [0.47]}, "shear_mode_of_rigid_layers_per_cm": {"r²SCAN+rVV10": 16.4, "rev-vdW-DF2": 17.0, "optB86b-vdW": 16.9, "LDA": 18.7}, "breathing_mode_of_rigid_layers_per_cm": {"r²SCAN+rVV10": 30.6, "rev-vdW-DF2": 32.0, "optB86b-vdW": 31.6, "LDA": 35.4}, "gap_eV": {"r²SCAN+rVV10": 0.49, "rev-vdW-DF2 with spin–orbit coupling": -0.042, "LDA": 0.037, "HSE06": 0.878}, "valence_and_conduction_edges_against_the_vacuum_above_eV": {"r²SCAN+rVV10": [-5.62, -5.13], "rev-vdW-DF2 with spin–orbit coupling": [-5.291, -5.333], "LDA": [-5.353, -5.316], "HSE06": [-5.801, -4.923]}, "their_places": {"r²SCAN+rVV10": ["Γ, with 100% and 0% on the layers from the bottom", "M, with 1% and 99% on the layers from the bottom"], "rev-vdW-DF2 with spin–orbit coupling": ["Γ, with 100% and 0% on the layers from the bottom", "M, with 2% and 98% on the layers from the bottom"], "HSE06": ["Γ, with 100% and 0% on the layers from the bottom", "M, with 1% and 99% on the layers from the bottom"]}}, "second hollow": {"sites": "AbC BaC", "energy_over_the_first_hollow_meV_per_cell": {"r²SCAN+rVV10": 10.3, "optB86b-vdW": 10.91, "LDA": 19.19, "HSE06-D3(BJ)": 14.64}, "spacing_A": {"r²SCAN+rVV10": 3.117, "rev-vdW-DF2": 3.007, "optB86b-vdW": 3.015, "LDA": 2.873}, "potential's_step_mV": {"r²SCAN+rVV10": 208.1, "rev-vdW-DF2": 173.8, "optB86b-vdW": 185.7, "LDA": 125.9, "HSE06-D3(BJ)": 235.9}, "upward_force_left_on_the_upper_layer_eV_per_A_per_cell": {"HSE06-D3(BJ)": -0.106}, "electrons_moved_up_1e12_per_cm2": {"r²SCAN+rVV10": [3.17]}, "shear_mode_of_rigid_layers_per_cm": {"r²SCAN+rVV10": 13.7, "rev-vdW-DF2": 14.0, "optB86b-vdW": 14.0, "LDA": 13.9}, "breathing_mode_of_rigid_layers_per_cm": {"r²SCAN+rVV10": 29.5, "rev-vdW-DF2": 30.5, "optB86b-vdW": 30.4, "LDA": 32.3}, "gap_eV": {"r²SCAN+rVV10": 0.546, "LDA": 0.087, "HSE06": 0.899}, "valence_and_conduction_edges_against_the_vacuum_above_eV": {"r²SCAN+rVV10": [-5.714, -5.168], "LDA": [-5.518, -5.431], "HSE06": [-5.875, -4.976]}, "their_places": {"r²SCAN+rVV10": ["Γ, with 100% and 0% on the layers from the bottom", "M, with 31% and 69% on the layers from the bottom"], "rev-vdW-DF2 with spin–orbit coupling": ["Γ, with 100% and 0% on the layers from the bottom", "M, with 32% and 68% on the layers from the bottom"], "HSE06": ["Γ, with 100% and 0% on the layers from the bottom", "M, with 32% and 68% on the layers from the bottom"]}}, "bridge": {"sites": "midway between the hollows", "energy_over_the_first_hollow_meV_per_cell": {"r²SCAN+rVV10": 20.53, "LDA": 26.37, "HSE06-D3(BJ)": 31.57}, "spacing_A": {"r²SCAN+rVV10": 3.191, "LDA": 2.931}, "potential's_step_mV": {"r²SCAN+rVV10": 288.2, "HSE06-D3(BJ)": 304.1}, "upward_force_left_on_the_upper_layer_eV_per_A_per_cell": {"HSE06-D3(BJ)": -0.102}}, "eclipsed": {"sites": "AbC CbA", "energy_over_the_first_hollow_meV_per_cell": {"r²SCAN+rVV10": 80.46, "optB86b-vdW": 84.77, "LDA": 83.34, "HSE06-D3(BJ)": 128.25}, "spacing_A": {"r²SCAN+rVV10": 3.723, "rev-vdW-DF2": 3.599, "optB86b-vdW": 3.6, "LDA": 3.49}, "potential's_step_mV": {"r²SCAN+rVV10": 379.7, "rev-vdW-DF2": 370.8, "optB86b-vdW": 383.8, "LDA": 335.7, "HSE06-D3(BJ)": 388.5}, "upward_force_left_on_the_upper_layer_eV_per_A_per_cell": {"HSE06-D3(BJ)": -0.085}}}, "sliding_between_the_hollows": {"change_in_the_step_from_the_first_to_the_second_mV": {"r²SCAN+rVV10": -112.2, "rev-vdW-DF2": -155.2, "optB86b-vdW": -152.1, "LDA": -203.9, "HSE06-D3(BJ)": -89.3}, "half_the_change_in_polarisation_pC_per_m": {"r²SCAN+rVV10": 0.497, "rev-vdW-DF2": 0.687, "optB86b-vdW": 0.674, "LDA": 0.903, "HSE06-D3(BJ)": 0.396}, "methods_agree_on_that_change's_sign": "yes", "methods_agree_on_the_lower_hollow": "yes", "barrier_from_the_lower_hollow_meV_per_cell": {"r²SCAN+rVV10": 20.81, "LDA": 27.24}, "barrier_from_the_lower_hollow_meV_per_A2": {"r²SCAN+rVV10": 1.698, "LDA": 2.295}, "barrier_from_the_higher_hollow_meV_per_cell": {"r²SCAN+rVV10": 10.51, "LDA": 8.02}, "largest_shear_stress_out_of_the_lower_hollow_MPa": {"r²SCAN+rVV10": 368.0, "optB86b-vdW": 387.0, "LDA": 482.0}}, "r²SCAN+rVV10_along_the_long_diagonal": {"shift_from_the_eclipsed_stacking_A": [0.0, 1.086, 2.172, 2.715, 3.258, 3.802, 4.345, 5.431], "energy_meV_per_cell": [80.46, 51.81, 0.0, 10.8, 20.53, 17.0, 10.3, 52.91], "spacing_A": [3.723, 3.439, 3.054, 3.123, 3.191, 3.167, 3.117, 3.448], "potential's_step_mV": [379.7, 359.3, 320.3, 317.7, 288.2, 240.2, 208.1, 331.9]}, "r²SCAN+rVV10_structure_in_the_first_hollow": {"cell_A": [[3.2585, -1.8813, 0.0], [3.2585, 1.8813, 0.0], [0.0, 0.0, 24.0]], "fractional_positions": {"Se": "0.0000 0.0000 0.3074; 0.6667 0.6667 0.4391; 0.3333 0.3333 0.6926", "Zr": "0.3333 0.3333 0.3733", "S": "0.0000 0.0000 0.5664", "Sn": "0.6667 0.6667 0.6264"}}, "notes_on_the_results": {"doubts": ["In rev-vdW-DF2, rev-vdW-DF2 with spin–orbit coupling, optB86b-vdW and LDA the gap in the first hollow is under 0.15 eV, or closed (bands that overlap can show as a negative gap, or as a small positive one). So small a gap is rough, since the k-mesh and the smearing can move it by a few hundredths of an eV or more.", "In rev-vdW-DF2 with spin–orbit coupling and LDA the gap in the second hollow is under 0.15 eV, or closed (bands that overlap can show as a negative gap, or as a small positive one). So small a gap is rough, since the k-mesh and the smearing can move it by a few hundredths of an eV or more."]}, "run_times": ["r²SCAN+rVV10 relaxation in VASP, 15 runs (3 to 6 atoms): 43 to 345 s each on 8 vCPUs (AMD EPYC, Intel Xeon).", "r²SCAN+rVV10 relaxation in VASP, 6 runs (6 atoms): 322 to 561 s each on 16 vCPUs (AMD EPYC, Intel Xeon).", "r²SCAN+rVV10 single point and bands in VASP, 2 runs (6 atoms): 123 to 267 s each on 16 vCPUs (AMD EPYC, Intel Xeon).", "r²SCAN+rVV10 single points in VASP, 2 runs (6 atoms): 535 to 556 s each on 8 vCPUs (AMD EPYC).", "rev-vdW-DF2 relaxation in VASP, 18 runs (3 to 6 atoms): 24 to 627 s each on 8 vCPUs (AMD EPYC, Intel Xeon).", "rev-vdW-DF2 single points in VASP (6 atoms): 75 s on 16 vCPUs (AMD EPYC).", "rev-vdW-DF2 single point and bands in VASP, 2 runs (6 atoms): 73 to 137 s each on 8 vCPUs (AMD EPYC).", "rev-vdW-DF2 single point and bands with spin–orbit coupling in VASP, 2 runs (6 atoms): 274 to 365 s each on 16 vCPUs (AMD EPYC, Intel Xeon).", "rev-vdW-DF2 single point and bands with spin–orbit coupling in VASP, 2 runs (6 atoms): 429 to 5,691 s each on 32 vCPUs (AMD EPYC, Intel Xeon).", "rev-vdW-DF2 single points in VASP, 2 runs (6 atoms): 213 to 369 s each on 8 vCPUs (AMD EPYC).", "optB86b-vdW relaxation in VASP, 18 runs (3 to 6 atoms): 28 to 525 s each on 8 vCPUs (AMD EPYC, Intel Xeon).", "optB86b-vdW single points in VASP (6 atoms): 77 s on 16 vCPUs (AMD EPYC).", "optB86b-vdW single point and bands in VASP, 2 runs (6 atoms): 121 to 237 s each on 8 vCPUs (AMD EPYC).", "optB86b-vdW single points in VASP, 2 runs (6 atoms): 253 to 287 s each on 8 vCPUs (AMD EPYC, Intel Xeon).", "LDA relaxation in VASP, 18 runs (3 to 6 atoms): 21 to 554 s each on 8 vCPUs (AMD EPYC, Intel Xeon).", "LDA single points in VASP (6 atoms): 53 s on 16 vCPUs (AMD EPYC).", "LDA single point and bands in VASP, 2 runs (6 atoms): 109 to 222 s each on 8 vCPUs (AMD EPYC, Intel Xeon).", "LDA single point and bands in VASP, 2 runs (6 atoms): 105 to 135 s each on 32 vCPUs (Intel Xeon).", "LDA single points in VASP, 2 runs (6 atoms): 260 to 271 s each on 8 vCPUs (AMD EPYC).", "LDA single points in VASP (6 atoms): 498 s on 32 vCPUs (AMD EPYC).", "HSE06-D3(BJ) single point in VASP, 4 runs (6 atoms): 777 to 1,500 s each on 32 vCPUs (AMD EPYC).", "r²SCAN+rVV10 single points with spin in VASP, 2 runs (6 atoms): 307 to 324 s each on 8 vCPUs (AMD EPYC).", "r²SCAN+rVV10 single points of the layers, together and alone, in VASP, 2 runs (6 atoms): 226 to 332 s each on 8 vCPUs (AMD EPYC, Intel Xeon)."]}